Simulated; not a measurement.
{"formula": "CdC2O4·3H2O", "space_group": "P-1", "property": "band gap under pressure", "method": {"name": "r²SCAN+rVV10, from cells of slightly less and more volume with the shape and atoms relaxed, at 0 K", "program": "dft", "known_error": "In our tests of r²SCAN on nine mostly stiff crystals without moments, the gap's dE/d ln V was on average 1.0 eV from the measured one and its dE/dP 7 meV per GPa, though a soft crystal's error per GPa can be many times that."}, "notes": ["Its molecules, chains or layers are only weakly bound to one another, so the modulus, and any slope per GPa, is rough.", "The remaining notes are on the crystal's structure and ground state.", "The gap in r²SCAN+rVV10 is typically 20 to 30% too narrow, by our tests."], "caution": "Some of these results are doubtful; see the notes after them.", "structure": {"cell": {"a": 5.98, "b": 6.501, "c": 8.352, "alpha": 74.54, "beta": 73.57, "gamma": 80.73}, "sites": [["Cd", "2i", 0.0497, 0.2978, 0.2049], ["H", "2i", 0.0379, 0.8887, 0.1444], ["H", "2i", 0.2404, 0.0094, 0.5678], ["H", "2i", 0.2815, 0.9023, 0.1683], ["H", "2i", 0.388, 0.7619, 0.4148], ["H", "2i", 0.3968, 0.8386, 0.6808], ["H", "2i", 0.3986, 0.3041, 0.7219], ["C", "2i", 0.0593, 0.3961, 0.5486], ["C", "2i", 0.4325, 0.584, 0.9414], ["O", "2i", 0.0875, 0.3937, 0.6928], ["O", "2i", 0.1183, 0.2424, 0.4771], ["O", "2i", 0.1581, 0.9867, 0.1135], ["O", "2i", 0.2214, 0.5566, 0.9622], ["O", "2i", 0.2867, 0.8552, 0.6087], ["O", "2i", 0.4318, 0.7231, 0.3035], ["O", "2i", 0.459, 0.2673, 0.164]], "relaxed_in": "r²SCAN+rVV10", "starting_structure": "a measured one from the Crystallography Open Database"}, "values": {"gap_slope_with_pressure_meV_per_GPa": -36.2, "gap_slope_with_log_volume_eV": 1.05, "least_direct_gap_slope_with_log_volume_eV": null, "hydrostatic_bulk_modulus_GPa": 28.9}, "ground_state": {"method": "r²SCAN+rVV10", "program": "dft", "energy_above_hull_meV_per_atom": 37, "band_gap_eV": 4.05, "magnetic_order": "none"}, "notes_on_the_results": {"notes": ["With 2% less and more volume (steps of 0.02 in ln V), and the shape and atoms relaxed, the pressure changes by +0.62 and −0.54 GPa, which is a bulk modulus of 28.9 GPa. Each 1% of volume changes a by 0.11%, b by 0.34% and c by 0.47%, and the angles too.", "The r²SCAN+rVV10 gap changes by −22 meV when squeezed and by +20 meV when stretched, so dE/d ln V is 1.05 eV and dE/dP is −36.2 meV per GPa.", "The least direct gap changes by −32 meV when squeezed and by +17 meV when stretched. Those make no single slope. The squeezed side alone gives a dE/d ln V of 1.58 eV and the stretched side 0.84, and neither counts as a result.", "The remaining notes are on the crystal's structure and ground state.", "Its volume ends 5% smaller than in the measured structure from which it began. The calculation leaves out thermal and zero-point expansion.", "The crystal's relaxation began in space group P1 with 32 atoms in the primitive cell, and ended within 0.03 Å of the higher symmetry of space group P-1."]}, "run_times": {"this_property": ["r²SCAN+rVV10 relaxation in a fixed cell, 11 runs (32 atoms, 140 k-points): from 12 s (1 step) to 62 s (6 steps) on 16 vCPUs (AMD EPYC), summing to 7.1 min.", "r²SCAN+rVV10 single point with band energies, 3 runs (32 atoms, 40 k-points): from 13 s (bands at 98 k-points) to 15 s (bands at 97 k-points) on 16 vCPUs (AMD EPYC), summing to 43 s.", "Together these used 2.1 vCPU-hours."]}}